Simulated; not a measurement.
{"material": "amorphous Hf₇₃Ti₂₇ oxide", "nominal_atomic_percent": {"Hf": 24.33, "O": 66.67, "Ti": 9.0}, "how_its_cells_were_made": "The learned potential PET-MAD-S 1.6 cooled 6 melts of about 100 atoms (starting temperature 4300 to 4500 K) at 94 to 99 K/ps, with its pressure corrected to DFT's, to 45% of their starting temperature, and then to 300 K in a few ps. VASP, in r²SCAN+rVV10 without spin, then relaxed each glass's atoms and volume at 0 K. Springs kept the hot anions from pairing. So fast a quench leaves more disorder than a real glass has, and the composition may really crystallise or unmix.", "cell": "Number 2 of 6. One cell's values scatter about the glass's.", "atoms_in_the_cell": {"Hf": 24, "O": 66, "Ti": 9}, "structure": {"method": "A learned potential's quench, last relaxed in r²SCAN+rVV10 by our DFT code.", "cubic_cell_side_angstrom": 10.648, "positions_angstrom": {"Hf": [[4.71, 1.73, 7.72], [8.65, 1.9, 2.88], [0.05, 9.72, 8.44], [4.85, 9.84, 3.6], [5.77, 6.78, 0.62], [10.19, 10.48, 5.15], [10.45, 10.27, 1.13], [2.62, 9.56, 6.38], [2.27, 3.83, 7.72], [3.11, 5.08, 2.93], [9.56, 4.83, 8.2], [4.27, 7.0, 5.93], [6.96, 10.49, 0.72], [1.03, 4.88, 0.15], [2.49, 8.24, 1.52], [5.53, 5.22, 8.26], [0.06, 3.84, 5.18], [6.96, 3.39, 10.42], [0.43, 7.13, 6.24], [7.71, 10.4, 7.63], [9.48, 7.33, 0.62], [2.76, 1.93, 5.1], [2.71, 0.37, 10.02], [4.55, 1.88, 1.87]], "O": [[2.0, 10.27, 8.21], [10.32, 5.74, 1.7], [4.55, 8.92, 5.39], [0.47, 3.57, 9.05], [7.56, 5.8, 8.64], [8.49, 9.19, 1.36], [5.7, 4.88, 10.48], [3.0, 2.19, 8.72], [3.81, 3.08, 6.43], [7.02, 2.67, 4.06], [10.6, 8.41, 4.49], [3.13, 1.82, 0.66], [9.06, 3.71, 6.5], [8.64, 3.28, 9.34], [6.36, 8.88, 7.78], [2.52, 4.37, 1.27], [9.61, 0.39, 7.26], [3.32, 8.78, 10.23], [10.18, 8.94, 10.19], [5.83, 3.22, 8.61], [0.5, 9.19, 6.54], [10.0, 5.96, 9.79], [6.17, 8.69, 10.59], [7.74, 6.29, 0.91], [3.2, 9.09, 3.14], [2.01, 3.66, 4.09], [1.11, 7.55, 8.24], [10.06, 0.24, 3.06], [8.98, 1.19, 0.85], [8.86, 7.24, 2.97], [0.43, 0.72, 9.9], [6.11, 6.59, 6.74], [8.83, 8.67, 8.01], [3.8, 0.56, 6.35], [6.4, 4.01, 6.06], [7.12, 5.42, 3.58], [0.69, 5.08, 6.96], [7.53, 0.3, 9.45], [9.16, 6.45, 6.78], [1.93, 6.7, 2.92], [0.12, 5.8, 4.65], [6.69, 1.31, 6.75], [1.21, 2.62, 6.35], [4.48, 5.62, 4.49], [4.18, 6.74, 1.72], [2.33, 7.49, 5.7], [7.34, 0.28, 2.82], [4.64, 0.12, 9.09], [1.81, 10.19, 1.03], [9.51, 3.81, 3.48], [6.18, 1.85, 0.64], [7.94, 3.63, 1.56], [8.29, 9.58, 5.08], [3.77, 5.47, 7.29], [9.29, 1.75, 4.91], [4.79, 3.72, 2.81], [4.87, 6.87, 9.39], [6.33, 8.46, 3.12], [1.67, 6.91, 0.14], [2.41, 5.19, 9.28], [1.59, 0.26, 5.04], [0.33, 8.36, 1.84], [4.12, 1.17, 3.73], [0.07, 3.14, 0.89], [5.05, 10.51, 1.6], [3.7, 8.25, 7.74]], "Ti": [[8.57, 5.12, 2.47], [4.98, 8.89, 9.03], [0.13, 7.09, 3.3], [5.91, 4.34, 4.25], [10.1, 2.31, 10.18], [8.0, 8.98, 3.32], [7.7, 7.25, 7.5], [2.6, 7.09, 9.16], [7.64, 2.65, 5.82]]}}, "density": {"method": "The volume that VASP's r²SCAN+rVV10 gave after the learned potential's quench.", "known_error": "It was 4% from the measured density (root mean square) in 45 oxide glasses and dense films.", "g_per_cm3": 7.94}, "thermal_conductivity": {"method": "Calculated by the harmonic theory of Allen and Feldman, in r²SCAN+rVV10 without spin, by our plane-wave PAW DFT code. That relaxed the cell's atoms again at its volume, to 0.003 eV/Å, and found its force constants by perturbation theory, at 500 eV and Γ. They were interpolated to 4×4×4 wavevectors, with the long-ranged forces of the Born charges. A mode's diffusivity sums its couplings to the others by the heat flux, and we gave that sum's delta function a Gaussian's standard deviation of 1.2 meV, which is four spacings of the lower half of the modes. The modes have Bose–Einstein statistics, and the structure is frozen at every temperature. Anharmonicity, the long free paths of sound waves, any electrons' heat and a film's interfaces are left out.", "known_error": "It usually reads low, and it failed its check on films. For about 55 bulk oxide glasses at room temperature, it gave a median 0.8 of the measured value, and 0.65 to 1.1 for eight in ten. About a quarter of those were measured as diffusivities, which we multiplied by our own heat capacities. For 19 oxide and nitride films the median was 0.8 too, but that range was 0.5 to 1.6, and it predicted the changes between one laboratory's films no better than assuming none. In–Zn and In–Ga–Zn oxides read 0.45 to 0.75, and no oxide of Hf or Zr could be checked. Other temperatures are nearly unchecked, and the cold values can be much lower still, as Si₃N₄'s was at 100 K.", "at_300_k_w_per_m_k": 0.815, "along_x_y_and_z_at_300_k_w_per_m_k": [0.809, 0.833, 0.802], "by_temperature_w_per_m_k": {"100 K": 0.381, "150 K": 0.536, "200 K": 0.657, "250 K": 0.748, "300 K": 0.815, "400 K": 0.9, "500 K": 0.948, "600 K": 0.977}}, "dielectric_response": {"method": "Perturbation theory in r²SCAN+rVV10 by our DFT code, on a shifted 2×2×2 mesh, with the ions' part from the harmonic modes at Γ. One soft mode can dominate that part in a cell.", "known_error": "These weren't themselves checked against measurements. In 356 oxide cells both constants were a median 2% above those of a method in VASP, whose static constant erred by about 25% against measured oxides. That one was 1.6 to 1.8 times too high for five of nine films with much La or Zr, and only 0.4 to 0.6 of the four highest measured constants, those of Nb₂O₅, SrTa₂O₆, LaLuO₃ and a bismuth borate.", "electronic_dielectric_constant": 4.57, "static_dielectric_constant": 19.5, "mean_born_charges_e": {"Hf": 5.12, "O": -2.51, "Ti": 4.73}}, "run_times": ["r²SCAN+rVV10 relaxation, perturbation theory with a field and Allen–Feldman sums in our DFT code (99 atoms): 803 s on 16 vCPUs (AMD EPYC)."]}